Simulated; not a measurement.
{"formula": "CuZn2Cl6", "space_group": "C2/c", "property": "Bader charges", "method": {"name": "r²SCAN+U+rVV10 (U = 3 eV on Cu), with Bader's analysis of the density", "program": "our DFT code", "known_error": "In our tests on over 100 crystals, our DFT code's and VASP's mean charges of an element differed by 0.01 e in the median, and by about 0.3 e at most, in perchlorates, where our DFT code's match a calculation with all the electrons."}, "notes": ["Sites are numbered by element in the order of the structure's list, and are given only where an element's atoms differ by 0.05 e or more.", "A Bader charge is not an oxidation state: in a salt it's usually smaller, and in an alloy it also counts how the atoms share the space.", "Our own script averages the atoms' charges, and gives any maximum of the density on a bond between two like atoms of a non-metal or metalloid to those atoms.", "The remaining notes are on the crystal's structure and ground state.", "In our tests on five chlorides and bromides, the gap in r²SCAN with a U was up to 1.5 eV too narrow.", "r²SCAN+U+rVV10 can choose the wrong magnetic order, or give one to a crystal that really has none."], "caution": "The crystal's structure or ground state is in some doubt; see the notes after the results.", "structure": {"cell": {"a": 13.221, "b": 11.249, "c": 6.225, "beta": 114.28}, "sites": [["Cu", "4e", 0, 0.1729, 0.25], ["Zn", "8f", 0.1956, 0.4073, 0.3137], ["Cl", "8f", 0.1202, 0.2399, 0.1057], ["Cl", "8f", 0.1201, 0.0945, 0.5961], ["Cl", "8f", 0.1312, 0.423, 0.5974]], "relaxed_in": "r²SCAN+U+rVV10 (U = 3 eV on Cu)", "starting_structure": "a calculated one from the Alexandria database"}, "values": {"mean_charges_e": {"Cu": 1.02, "Zn": 1.18, "Cl": -0.56}, "charges_of_unlike_sites_e": {"Cl1": -0.54, "Cl2": -0.55, "Cl3": -0.59}, "mean_basin_volumes_Å3": {"Cu": 12.3, "Zn": 12.3, "Cl": 29.0}}, "ground_state": {"method": "r²SCAN+U+rVV10", "program": "our DFT code", "energy_above_hull_meV_per_atom": 50, "magnetic_order": "ferromagnetic", "kind_of_order_is_decided_in_this_method": false}, "notes_on_the_results": {"notes": ["The remaining notes are on the crystal's structure and ground state.", "The magnetic order is undecided, since the lowest states are too close to rank with confidence."]}, "run_times": {"this_property": ["Our DFT code, r²SCAN+U+rVV10 single point with Bader charges (18 atoms, 96 k-points, spin-polarised): 77 s on 16 vCPUs (Intel Xeon)."]}}